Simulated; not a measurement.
{"series": "Core levels after a step on α-cristobalite SiO₂(101) with 4.9 single silanols per nm²: first AlMe₃ monomer binds at O–H and loses Me as CH₄; then H₂O replaces the grafted group's Me with OH, releasing CH₄ (twice); and in this step HfL₄ binds at the grafted group's O–H and loses L as HL", "what_changes": "the ligand L", "about": "These values are gathered from the members' own records, and the series may have further members that aren't given here. A pair of members is compared in the methods that have both. The methods disagree on it if two put it in opposite orders, each by more than any stated margin, and it's otherwise too close to tell if one is within that margin. Signs are counted likewise. A percentage is null where the mean size is within the margin. Agreement between methods doesn't show that they're right.", "quantities": [{"quantity": "Al 2p3/2 binding energy from the clean face's vacuum level, in eV", "methods_and_checks": ["Plane-wave PAW DFT in VASP 6.6.1, as the difference of total energies with and without a core hole, corrected on a surface for the hole's periodic images. Each functional takes the same structure, which r²SCAN+rVV10 in our DFT code relaxed, mostly from a learned potential's proposal. Each element's binding energies are tied to one measured line, so the functionals' agreement on their size shows little, and it's their changes between members that test them. The runs have a frozen core, and on our test molecules r²SCAN's 2p shifts of Al, Si, P and S were on average 6 to 7% larger than all-electron PySCF's, by up to 0.6 eV, and some metals' were off by as large a share or more. A small shift whose initial- and final-state parts nearly cancel can be off by a larger one. A member with unlike atoms of an element gives the sort that its note names. Unless the quantity names an element, that atom can be of another element from one member to the next, as the one that binds comes first. Outside metals each face has its own zero, its vacuum level, so a change of binding energy between faces includes that of their potentials, and spectra wouldn't show it as it stands. Members can differ in their site and coverage, and their own records have the known errors."], "members": [{"member": "Cl", "note": "2p3/2 of Al in AlCl3H2HfO2, bonded to 2 O, and to 2 O of the surface; its sort is unchecked against measurements", "r²SCAN": 80.48, "HSE06": 80.48, "PBEsol": 80.26}, {"member": "NMe₂", "note": "2p3/2 of Al in C6H20AlHfN3O2, bonded to 2 O, and to 2 O of the surface; its own record has a doubt; its sort is unchecked against measurements", "r²SCAN": 79.93, "HSE06": 79.93, "PBEsol": 79.71}], "agreement": {"margin": 0.1, "all methods": {"on_each_member's_sign": {"agree": 2, "disagree": 0}, "on_each_pair's_order": {"agree": 1, "disagree": 0}}, "HSE06 against r²SCAN": {"on_each_member's_sign": {"agree": 2, "disagree": 0}, "on_each_pair's_order": {"agree": 1, "disagree": 0}, "mean_difference": 0.0, "mean_absolute_difference_as_percent_of_the_mean_size": 0.0, "mean_absolute_difference_in_changes_between_members_as_percent_of_their_mean_size": 0.0}, "PBEsol against r²SCAN": {"on_each_member's_sign": {"agree": 2, "disagree": 0}, "on_each_pair's_order": {"agree": 1, "disagree": 0}, "mean_difference": -0.22, "mean_absolute_difference_as_percent_of_the_mean_size": 0.3, "mean_absolute_difference_in_changes_between_members_as_percent_of_their_mean_size": 0.0}}}, {"quantity": "Hf 4f7/2 binding energy from the clean face's vacuum level, in eV", "methods_and_checks": ["Plane-wave PAW DFT in VASP 6.6.1, as the difference of total energies with and without a core hole, corrected on a surface for the hole's periodic images. Each functional takes the same structure, which r²SCAN+rVV10 in our DFT code relaxed, mostly from a learned potential's proposal. Each element's binding energies are tied to one measured line, so the functionals' agreement on their size shows little, and it's their changes between members that test them. The runs have a frozen core, and on our test molecules r²SCAN's 2p shifts of Al, Si, P and S were on average 6 to 7% larger than all-electron PySCF's, by up to 0.6 eV, and some metals' were off by as large a share or more. A small shift whose initial- and final-state parts nearly cancel can be off by a larger one. A member with unlike atoms of an element gives the sort that its note names. Unless the quantity names an element, that atom can be of another element from one member to the next, as the one that binds comes first. Outside metals each face has its own zero, its vacuum level, so a change of binding energy between faces includes that of their potentials, and spectra wouldn't show it as it stands. Members can differ in their site and coverage, and their own records have the known errors."], "members": [{"member": "Cl", "note": "4f7/2 of Hf in AlCl3H2HfO2, bonded to 2 O and 3 Cl; its sort is unchecked against measurements", "r²SCAN": 23.74, "HSE06": 23.77, "PBEsol": 23.31}, {"member": "NMe₂", "note": "4f7/2 of Hf in C6H20AlHfN3O2, bonded to 3 N and 2 O; its own record has a doubt; its sort is unchecked against measurements", "r²SCAN": 20.68, "HSE06": 20.69, "PBEsol": 20.34}], "agreement": {"margin": 0.1, "all methods": {"on_each_member's_sign": {"agree": 2, "disagree": 0}, "on_each_pair's_order": {"agree": 1, "disagree": 0}}, "HSE06 against r²SCAN": {"on_each_member's_sign": {"agree": 2, "disagree": 0}, "on_each_pair's_order": {"agree": 1, "disagree": 0}, "mean_difference": 0.02, "mean_absolute_difference_as_percent_of_the_mean_size": 0.1, "mean_absolute_difference_in_changes_between_members_as_percent_of_their_mean_size": 0.7}, "PBEsol against r²SCAN": {"on_each_member's_sign": {"agree": 2, "disagree": 0}, "on_each_pair's_order": {"agree": 1, "disagree": 0}, "mean_difference": -0.385, "mean_absolute_difference_as_percent_of_the_mean_size": 1.7, "mean_absolute_difference_in_changes_between_members_as_percent_of_their_mean_size": 2.9}}}, {"quantity": "O 1s binding energy from the clean face's vacuum level, in eV", "methods_and_checks": ["Plane-wave PAW DFT in VASP 6.6.1, as the difference of total energies with and without a core hole, corrected on a surface for the hole's periodic images. Each functional takes the same structure, which r²SCAN+rVV10 in our DFT code relaxed, mostly from a learned potential's proposal. Each element's binding energies are tied to one measured line, so the functionals' agreement on their size shows little, and it's their changes between members that test them. The runs have a frozen core, and on our test molecules r²SCAN's 2p shifts of Al, Si, P and S were on average 6 to 7% larger than all-electron PySCF's, by up to 0.6 eV, and some metals' were off by as large a share or more. A small shift whose initial- and final-state parts nearly cancel can be off by a larger one. A member with unlike atoms of an element gives the sort that its note names. Unless the quantity names an element, that atom can be of another element from one member to the next, as the one that binds comes first. Outside metals each face has its own zero, its vacuum level, so a change of binding energy between faces includes that of their potentials, and spectra wouldn't show it as it stands. Members can differ in their site and coverage, and their own records have the known errors."], "members": [{"member": "Cl", "note": "1s of O in AlCl3H2HfO2, bonded to H, Al and Hf; the mean of 1 at 538.35 and 1 at 539.30 in r²SCAN; its sort is unchecked against measurements", "r²SCAN": 538.82, "HSE06": 538.84, "PBEsol": 538.78}, {"member": "NMe₂", "note": "1s of O in C6H20AlHfN3O2, bonded to H, Al and Hf; its own record has a doubt; its sort is unchecked against measurements", "r²SCAN": 537.63, "HSE06": 537.63, "PBEsol": 537.57}], "agreement": {"margin": 0.1, "all methods": {"on_each_member's_sign": {"agree": 2, "disagree": 0}, "on_each_pair's_order": {"agree": 1, "disagree": 0}}, "HSE06 against r²SCAN": {"on_each_member's_sign": {"agree": 2, "disagree": 0}, "on_each_pair's_order": {"agree": 1, "disagree": 0}, "mean_difference": 0.01, "mean_absolute_difference_as_percent_of_the_mean_size": 0.0, "mean_absolute_difference_in_changes_between_members_as_percent_of_their_mean_size": 1.7}, "PBEsol against r²SCAN": {"on_each_member's_sign": {"agree": 2, "disagree": 0}, "on_each_pair's_order": {"agree": 1, "disagree": 0}, "mean_difference": -0.05, "mean_absolute_difference_as_percent_of_the_mean_size": 0.0, "mean_absolute_difference_in_changes_between_members_as_percent_of_their_mean_size": 1.7}}}, {"quantity": "shift from the substrate's own line, of a surface atom that the species has changed, in eV", "methods_and_checks": ["Plane-wave PAW DFT in VASP 6.6.1, as the difference of total energies with and without a core hole, corrected on a surface for the hole's periodic images. Each functional takes the same structure, which r²SCAN+rVV10 in our DFT code relaxed, mostly from a learned potential's proposal. Each element's binding energies are tied to one measured line, so the functionals' agreement on their size shows little, and it's their changes between members that test them. The runs have a frozen core, and on our test molecules r²SCAN's 2p shifts of Al, Si, P and S were on average 6 to 7% larger than all-electron PySCF's, by up to 0.6 eV, and some metals' were off by as large a share or more. A small shift whose initial- and final-state parts nearly cancel can be off by a larger one. A member with unlike atoms of an element gives the sort that its note names. Unless the quantity names an element, that atom can be of another element from one member to the next, as the one that binds comes first. Outside metals each face has its own zero, its vacuum level, so a change of binding energy between faces includes that of their potentials, and spectra wouldn't show it as it stands. Members can differ in their site and coverage, and their own records have the known errors."], "members": [{"member": "Cl", "note": "1s of surface O bonded to Si, and to Al of the species; its sort is unchecked against measurements", "r²SCAN": -0.81, "HSE06": -0.79, "PBEsol": -0.76}, {"member": "NMe₂", "note": "1s of surface O bonded to Si, and to Al of the species; its own record has a doubt; its sort is unchecked against measurements", "r²SCAN": -1.0, "HSE06": -0.99, "PBEsol": -0.96}], "agreement": {"margin": 0.1, "all methods": {"on_each_member's_sign": {"agree": 2, "disagree": 0}, "on_each_pair's_order": {"agree": 1, "disagree": 0}}, "HSE06 against r²SCAN": {"on_each_member's_sign": {"agree": 2, "disagree": 0}, "on_each_pair's_order": {"agree": 1, "disagree": 0}, "mean_difference": 0.015, "mean_absolute_difference_as_percent_of_the_mean_size": 1.7, "mean_absolute_difference_in_changes_between_members_as_percent_of_their_mean_size": 5.3}, "PBEsol against r²SCAN": {"on_each_member's_sign": {"agree": 2, "disagree": 0}, "on_each_pair's_order": {"agree": 1, "disagree": 0}, "mean_difference": 0.045, "mean_absolute_difference_as_percent_of_the_mean_size": 5.0, "mean_absolute_difference_in_changes_between_members_as_percent_of_their_mean_size": 5.3}}}]}